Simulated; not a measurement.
{"formula": "Cd2GeSiAs4", "space_group": "I-4", "property": "point defect", "of": {"defect": "Ge on Cd's site", "site": ["Cd", "2a", 0, 0, 0]}, "method": {"name": "HSE06 supercell at one k-point, with the atoms held where r²SCAN+rVV10 left them after a search in PBEsol, and corrected for its size", "program": "VASP 6.6.1, with our DFT code for the band gap and the permittivities, our DFT code for the step to the valence-band top, and pydefect 0.10.1 for the correction", "known_error": "This sort of defect wasn't checked systematically, but donors' levels deeper than 0.1 eV were 0.3 eV from measured ones on average, and anion vacancies' 0.5 eV. Any check of this hybrid's levels against measurement, here or in the notes, used r²SCAN's step from the supercell's highest filled level to the valence-band top. None was repeated with the hybrid's own step, which is used here. That step is calculated in our DFT code, and is taken to be the same in VASP."}, "notes": ["Charges from +2 to −4 were calculated, in a supercell of 48 atoms whose images lie 10.9 Å apart. There, at one mean-value k-point, away from Γ, VASP relaxed 25 defect structures with PBEsol, and then, with r²SCAN+rVV10, the best at each charge that the defect held. A relaxation stops, often at its first step in the second functional, once it is predicted to gain under 4 meV more in the first or 8 meV in the second, and that gain is counted. One that runs out of steps may have up to 50 meV left. The size correction (after Kumagai and Oba) uses a static permittivity of 14.9 to 15.0 by axis. Of two sites it is on the one that is lowest at a charge of +2, by 0.06 eV in PBEsol. Its other charges were started only there, and on another site its levels may differ.", "Only the nearest neighbours are listed, so longer bonds may be left out."], "caution": "Some of these results are doubtful; see the notes after them.", "values": {"host_band_gap_eV": 1.01, "stable_charges": [2, 1, 0], "transition_levels": [{"charges": "+2/+1", "above_valence_band_eV": 0.58, "below_conduction_band_eV": 0.43}, {"charges": "+1/0", "above_valence_band_eV": 0.77, "below_conduction_band_eV": 0.23}]}, "structure": {"cell": {"a": 5.927, "c": 11.061}, "sites": [["Cd", "2a", 0, 0, 0], ["Cd", "2c", 0, 0.5, 0.25], ["Ge", "2b", 0, 0, 0.5], ["Si", "2d", 0, 0.5, 0.75], ["As", "8g", 0.2158, 0.2557, 0.6278]], "relaxed_in": "r²SCAN+rVV10", "starting_structure": "a calculated one from the Open Quantum Materials Database"}, "ground_state": {"method": "r²SCAN+rVV10", "program": "our DFT code", "energy_above_hull_meV_per_atom": 0, "magnetic_order": "none"}, "notes_on_the_results": {"notes": ["VASP then ran HSE06 on three of the defect's structures and on the perfect cell, with the atoms held. Those are the states that were stable in r²SCAN or might become so, and the hybrid hasn't tested any other charge. The valence-band top is the perfect cell's highest level, moved by HSE06's own step from its k-point to the true top, and the gap of 1.0 eV is HSE06's by our DFT code. The step from the perfect cell's highest filled level to the valence-band top is 0.45 eV, by two HSE06 runs in our DFT code on r²SCAN+rVV10's structures: the perfect supercell at its one k-point, and the crystal's own cell on a k-mesh. Having only one k-point shifts that level, usually downwards through the exact exchange, and counting the step from it cancels that error.", "As the Fermi level rises through the gap, the defect's charge goes from +2 to +1, then 0. (+2/+1) lies 0.58 eV above the valence-band top and 0.43 eV below the conduction-band bottom. (+1/0) lies 0.77 eV above the valence-band top and 0.23 eV below the conduction-band bottom. No negative state was found to be stable in the gap.", "Counting from the valence-band top, the study from r²SCAN+rVV10's energies, in the same gap, has (+2/+1) at 0.48 eV; (+1/0) at 0.71 eV.", "At a charge of +2, it has 4 As at 2.52 Å, where Cd had 4 As at 2.63 Å. At a charge of +1, with one unpaired electron and 60% of the atoms' spin on one Ge and three As, it has 4 As at 2.58 Å, where Cd had 4 As at 2.63 Å. At a charge of 0, it has 4 As at 2.56 to 2.63 Å, where Cd had 4 As at 2.63 Å, and lies 0.3 Å off the site.", "At a charge of −4 at least one starting structure didn't settle, or rearranged the whole cell, and is left out.", "The charge +1 is stable by only 0.10 eV, which is within this method's error, so it may not be stable at all.", "The remaining notes are on the crystal's structure and ground state.", "At its size, the gap in r²SCAN+rVV10 is typically 20 to 40% too narrow, by our tests, and can be under half the real one."]}, "run_times": {"this_property": ["Our DFT code, r²SCAN single point, 2 runs (8 atoms): 8 s (4×4×4 k-mesh) and 16 s (200 k-points) on 4 vCPUs (AMD EPYC).", "Our DFT code, r²SCAN single point with band energies, 3 runs (8 atoms): from 13 s (128 k-points, bands at 3 k-points) to 30 s (128 k-points, bands at 97 k-points) on 4 vCPUs (AMD EPYC), summing to 56 s.", "Our DFT code, HSE06 single point with band energies (8 atoms, 75 k-points, bands at 2 k-points): 71 s on 16 vCPUs (AMD EPYC).", "Our DFT code, r²SCAN DFPT Γ-point phonons, permittivity and Born charges with their ground state (8 atoms, 200 k-points, further k-points of its own for the field's response): 2.4 min on 16 vCPUs (AMD EPYC).", "pydefect, finite-size charge corrections, 29 runs: 2 to 3 s each on 4 vCPUs (AMD EPYC), summing to 61 s.", "Our DFT code, HSE06 single point of the perfect supercell for the step to the valence-band top (48 atoms, 1 k-point): 31 s on 16 vCPUs (Intel Xeon).", "Our DFT code, HSE06 single point with band edges for the step to the valence-band top (8 atoms, 125 k-points): 32 s on 16 vCPUs (Intel Xeon).", "Its runs, timed or not, include those on the perfect crystal, and the semilocal search for the defect's structures."]}}